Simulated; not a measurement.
{"formula": "La6Rh3Zn", "space_group": "P2_1/m", "property": "orbital make-up of the electronic states", "method": {"name": "r²SCAN, with Löwdin's projections of the states", "program": "our DFT code", "known_error": "In our tests on 61 crystals, our DFT code and VASP agreed within 0.05 eV on a centre and 1 point on a share nine times in ten, but another choice of orbitals often changes a share by 10 to 60% of itself, and typically moves a centre by 0.1 eV, or by 0.3 for an early metal's d and 0.7 for a metal's p."}, "notes": ["Our DFT code projects the states on free atoms' orbitals, made orthogonal by Löwdin's method, and our own script averages over energy, so counts and shares are approximate.", "A shell's centre is the mean energy of the middle 80% of its filled states, over all its element's atoms, and its marks are the means around their 10% and 90% points. Its count includes its share of the bonds, so a formally empty shell has one too.", "In our tests against measurement (in arXiv:1505.05245 and arXiv:2007.11150), r²SCAN put the d states of Zn and Cd 1.6 to 3.2 eV too high.", "Energies are from the Fermi level, and states are counted down to −12 eV, or −17 for La 5d and Zn 3d. A shell may have gaps between its marks, so its centre is a mean and needn't be a level. Weight in a distant band can pull a mark far out, and the centre too.", "Densities of states are of both spins, and are converged to about 5%, except beside narrow peaks and in dips. Those at the Fermi level are averaged over about 0.1 eV, so beside a steep edge they take in its tail.", "The rest of the states lies in shells that aren't named, such as most elements' outer s, or in no orbital, as between the atoms. Most metals' empty p shells aren't projected on, so their neighbours' counts and shares take in part of that weight.", "The d shell of La is wide enough to take in part of the neighbours' states, so its weight in the filled states and at the Fermi level can be too high.", "The f shell of La is empty in the free atom, so its count is mixed in from other states, and its weight in the filled states and at the Fermi level depends much on the projection."], "structure": {"cell": {"a": 12.245, "b": 4.195, "c": 12.367, "beta": 110.01}, "sites": [["La", "2e", 0.0423, 0.25, 0.3967], ["La", "2e", 0.1057, 0.25, 0.9417], ["La", "2e", 0.3702, 0.25, 0.5412], ["La", "2e", 0.5717, 0.25, 0.9086], ["La", "2e", 0.7169, 0.25, 0.2399], ["La", "2e", 0.7805, 0.25, 0.7408], ["Rh", "2e", 0.0535, 0.25, 0.1651], ["Rh", "2e", 0.3409, 0.25, 0.9194], ["Rh", "2e", 0.8047, 0.25, 0.5031], ["Zn", "2e", 0.4476, 0.25, 0.2991]], "relaxed_in": "r²SCAN", "starting_structure": "a calculated one from the Alexandria database"}, "values": {"filled_shells": {"La 5d": {"electrons_per_atom": 2.1, "centre_eV": -1.84, "lower_mark_eV": -3.4, "upper_mark_eV": -0.3}, "La 4f": {"electrons_per_atom": 0.2, "centre_eV": -2.05, "lower_mark_eV": -3.1, "upper_mark_eV": -0.2}, "Rh 4d": {"electrons_per_atom": 8.3, "centre_eV": -2.74, "lower_mark_eV": -3.3, "upper_mark_eV": -2.3}, "Zn 3d": {"electrons_per_atom": 9.9, "centre_eV": -7.24, "lower_mark_eV": -7.3, "upper_mark_eV": -7.2}}, "states_at_the_fermi_level_per_eV_per_atom": 0.8, "mean_states_per_eV_per_atom_in_ranges_from_the_fermi_level": {"−1.5 to 0 eV": 0.58, "−0.3 to 0 eV": 0.73, "0 to 0.3 eV": 0.87, "0 to 1.5 eV": 1.34}, "shares_at_the_fermi_level_percent": {"La 5d": 67, "La 4f": 7, "Rh 4d": 6, "the rest": 21}, "states_at_the_fermi_level_per_eV_per_atom_of_its_element": {"La 5d": 0.89, "La 4f": 0.086, "Rh 4d": 0.15, "Zn 3d": 0.009}}, "ground_state": {"method": "r²SCAN", "program": "our DFT code", "energy_above_hull_meV_per_atom": 41, "magnetic_order": "none"}, "notes_on_the_results": {"notes": ["Within 1.5 eV of the Fermi level the density of states, per eV and atom and averaged over about 0.1 eV, is highest (1.79) at +1.45 eV. Within 1.5 eV of the Fermi level it is lowest (0.36) at the lower end of that range."]}, "run_times": {"this_property": ["Our DFT code, r²SCAN single point with density of states (20 atoms, 81 k-points, 576-point k-mesh for the density of states): 3.9 min on 16 vCPUs (Intel Xeon)."]}}